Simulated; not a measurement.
{"formula": "Ti2PdAuAl2", "space_group": "P-6m2", "property": "relaxed structure and formation energy", "method": {"name": "r²SCAN", "program": "our DFT code", "known_error": "On alloys and other crystals with few anions or none in our tests, it missed measured formation enthalpies by 0.05 eV per atom and volumes by 1.5% on average. Its competing phases and elements may have used any of our builds. Put on one zero, their energies agreed within 0.13 meV per atom in nine of ten, but about one magnetic run in fifty ended in another state."}, "notes": ["A learned potential took the relaxation's first steps, and DFT finished it. No distortion of lower symmetry was looked for, except any that an order of spins or orbitals brings, so the crystal may be unstable against one.", "The values with spin–orbit coupling rest on a further run, with no atom moved and the spins started along c. All the others leave it out. In our tests on six compounds, our DFT code and VASP differed by 0.01 eV per atom on average in the coupling's effect on the formation energy.", "The hull is built from a list of measured and predicted phases of these elements, in the same method. Most of those were relaxed by a learned potential and then loosely by DFT, which in a few left the potential's cell as it was.", "In our tests the cohesive energies of 22 transition metals missed by 0.4 eV per atom on average, and a compound carries its elements' errors in proportion.", "The states at the Fermi level are averaged over about 0.1 eV.", "A label such as Al1 counts that element's sites, in the structure's order.", "The formation energy is relative to ω-Ti (lower in r²SCAN than its usual form), fcc Pd (ferromagnetic in r²SCAN, unlike the real metal; the moments lower that metal by about 10 meV per Pd atom), fcc Au and fcc Al.", "Our list of phases has no other structure of this formula, so none was compared.", "r²SCAN can give a metal moments that are too large, or that the real one lacks, and can choose the wrong order."], "structure": {"cell": {"a": 4.403, "c": 5.695}, "sites": [["Ti", "2g", 0, 0, 0.2413], ["Pd", "1c", "1/3", "2/3", 0], ["Au", "1f", "2/3", "1/3", 0.5], ["Al", "1d", "1/3", "2/3", 0.5], ["Al", "1e", "2/3", "1/3", 0]], "relaxed_in": "r²SCAN", "before_relaxation": {"source": "a calculated one from the Open Quantum Materials Database", "space_group": "P-6m2", "cell": {"a": 4.472, "c": 5.503}, "sites": [["Ti", "2g", 0, 0, 0.2425], ["Pd", "1c", "1/3", "2/3", 0], ["Au", "1f", "2/3", "1/3", 0.5], ["Al", "1d", "1/3", "2/3", 0.5], ["Al", "1e", "2/3", "1/3", 0]]}}, "values": {"formation_energy_eV_per_atom": -0.621, "energy_above_hull_meV_per_atom": 33, "cohesive_energy_eV_per_atom": 4.63, "band_gap_eV": 0.0, "states_at_fermi_level_per_eV_per_atom": 0.44, "unenhanced_sommerfeld_coefficient_mJ_per_K2_per_mol_of_atoms": 1.03, "density_g_per_cm3": 7.87, "volume_Å3_per_atom": 15.93, "magnetic_order": "ferromagnetic", "kind_of_order_is_decided_in_this_method": true, "net_moment_μB_per_formula_unit": 1.85, "formation_energy_with_spin_orbit_eV_per_atom": -0.638, "band_gap_with_spin_orbit_eV": 0.0, "states_at_fermi_level_with_spin_orbit_per_eV_per_atom": 0.44, "dimensions_of_bonding": 3, "is_polar": false, "nearest_neighbours_Å": {"Au–Al": 2.54, "Pd–Al": 2.54, "Ti–Ti": 2.75}, "neighbours": {"Ti": "2 Ti at 2.75 and 2.95 Å, 3 Pd at 2.89 Å, 6 Al (3 at 2.89 and 3 at 2.94 Å) and 3 Au at 2.94 Å", "Pd": "5 Al (3 at 2.54 and 2 at 2.85 Å) and 6 Ti at 2.89 Å", "Au": "5 Al (3 at 2.54 and 2 at 2.85 Å) and 6 Ti at 2.94 Å", "Al1": "3 Au at 2.54 Å, 2 Pd at 2.85 Å and 6 Ti at 2.94 Å", "Al2": "3 Pd at 2.54 Å, 2 Au at 2.85 Å and 6 Ti at 2.89 Å"}, "shortest_distances_of_other_pairs_Å": {"Pd–Au": 3.82, "Al–Al": 3.82}, "lowest_mixture_of_other_formulas": [{"formula": "Ti2AuAl", "space_group": "P4/mmm", "share_of_atoms": 0.667, "formation_energy_eV_per_atom": -0.519, "structure_is_from": "OQMD"}, {"formula": "PdAl", "space_group": "P2_13", "share_of_atoms": 0.333, "formation_energy_eV_per_atom": -0.926, "structure_is_from": "the Materials Project"}], "energy_above_that_mixture_meV_per_atom": 33}, "run_times": {"relaxation_and_ground_state": ["The learned potential PET-MAD, first guess at the structure, which DFT may not use (6 atoms): 11 s on 4 vCPUs (Intel Xeon).", "Our DFT code, r²SCAN single point, 10 runs: from 8 s (6 atoms, 567 k-points, light settings) to 33 s (6 atoms, 12×12×12 k-mesh, spin-polarised) on 4 vCPUs (AMD EPYC), summing to 3.1 min.", "Our DFT code, r²SCAN single point, 7 runs (12 atoms, spin-polarised): from 17 s to 39 s (both of those: 864 k-points) on 16 vCPUs (AMD EPYC), summing to 2.8 min.", "Our DFT code, r²SCAN relaxation, 7 runs (spin-polarised): from 11 s (6 atoms, 1,089 k-points, 4 steps) to 48 s (12 atoms, 864 k-points, 5 steps) on 16 vCPUs (AMD EPYC), summing to 2.9 min.", "Our DFT code, r²SCAN single point (6 atoms, 567 k-points, spin-polarised, light settings): 1.7 min on 4 vCPUs (AMD EPYC).", "Our DFT code, r²SCAN single point (12 atoms, 350 k-points, spin-polarised, light settings): 67 s on 16 vCPUs (AMD EPYC).", "Our DFT code, r²SCAN single point with band energies (6 atoms, 12×12×12 k-mesh, bands at 201 k-points, spin-polarised): 22 s on 16 vCPUs (AMD EPYC).", "Our DFT code, r²SCAN single point with density of states (6 atoms, 245 k-points, 1,960-point k-mesh for the density of states, spin-polarised): 17 s on 4 vCPUs (AMD EPYC).", "Our DFT code, r²SCAN+SOC single point with density of states (6 atoms, 245 k-points, 1,960-point k-mesh for the density of states): 23 s on 16 vCPUs (AMD EPYC).", "Together these used 2.4 vCPU-hours."]}}